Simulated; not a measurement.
{"formula": "La3Ru2Al3", "space_group": "C2/m", "property": "electric field gradients and quadrupole couplings", "method": {"name": "r²SCAN", "program": "dft", "known_error": "In our tests on 74 crystals, 83 quadrupole couplings of various elements lay typically 10% from the measured ones, and within 25% four times in five, though small ones can be far off."}, "notes": ["The gradients are for atoms at rest. Vzz is the tensor's principal value of largest size. A coupling is the size of eQVzz/h, for the isotope's tabulated quadrupole moment Q (Stone, IAEA, INDC(NDS)-0833, 2021). A site's number counts its element's sites in the structure's order."], "caution": "Some of these results are doubtful; see the notes after them.", "structure": {"cell": {"a": 16.12, "b": 4.687, "c": 5.104, "beta": 97.93}, "sites": [["La", "2a", 0, 0, 0], ["La", "4i", 0.1637, 0, 0.5605], ["Ru", "4i", 0.2053, 0, 0.0926], ["Al", "2d", 0, 0.5, 0.5], ["Al", "4i", 0.3556, 0, 0.9621]], "relaxed_in": "r²SCAN", "starting_structure": "a calculated one from the Open Quantum Materials Database"}, "values": {"sites": {"La1": {"Vzz_1e21_V_per_m2": 8.74, "asymmetry": 0.42, "isotope": "139La", "quadrupole_coupling_size_MHz": 43.5, "highest_NQR_line_MHz": 9.16}, "La2": {"Vzz_1e21_V_per_m2": 20.7, "asymmetry": 0.16, "isotope": "139La", "quadrupole_coupling_size_MHz": 103, "highest_NQR_line_MHz": 22.1}, "Ru": {"Vzz_1e21_V_per_m2": 19.2, "asymmetry": 0.7, "isotope": "101Ru", "quadrupole_coupling_size_MHz": 213, "highest_NQR_line_MHz": 59.3}, "Al1": {"Vzz_1e21_V_per_m2": -1.66, "asymmetry": 0.62, "Vzz_axis": "along b", "isotope": "27Al", "quadrupole_coupling_size_MHz": 5.88, "highest_NQR_line_MHz": 1.66}, "Al2": {"Vzz_1e21_V_per_m2": -3.92, "asymmetry": 0.83, "Vzz_axis": "along b", "isotope": "27Al", "quadrupole_coupling_size_MHz": 13.9, "highest_NQR_line_MHz": 3.78}}}, "ground_state": {"method": "r²SCAN", "program": "dft", "energy_above_hull_meV_per_atom": 75, "magnetic_order": "none"}, "notes_on_the_results": {"notes": ["By Löwdin's projections, Al1's p orbital along the axis of Vzz holds 0.82 electrons, and the two across it 0.71 each on average; Al2's p orbital along the axis of Vzz holds 0.78 electrons, and the two across it 0.64 each on average. These counts move charge from anions to cations, so they compare only between sites with like neighbours, and to about 0.03 electron. In our tests an imbalance of under 0.2 electron followed the gradient poorly.", "At La1, La2 and Ru, a coarser mesh of k-points may change the gradient by up to a quarter, or by 0.04 × 10²¹ V/m² where it is small.", "Where the asymmetry is near 1, Vzz's sign and axis say little."]}, "run_times": {"this_property": ["r²SCAN single point with electric field gradients, 2 runs (8 atoms): 16 s (1,080 k-points) and 24 s (2,250 k-points) on 16 vCPUs (AMD EPYC).", "r²SCAN single point (8 atoms, 540 k-points): 12 s on 16 vCPUs (AMD EPYC).", "Together these used 14 vCPU-minutes."]}}